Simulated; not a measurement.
{"formula": "PbZrO3", "space_group": "Pbam", "property": "a calculation that gave no result", "of": {"calculation": "a search for hops in a learned potential", "settings": {"ion": "O", "by": "vacancy"}}, "method": {"name": "a search for hops in a learned potential, for the crystal as relaxed in r²SCAN", "program": "UPET 0.3.1, and the DFT code"}, "notes": ["The remaining notes are on the crystal's structure and ground state.", "The gap in r²SCAN is typically 20 to 30% too narrow, by our tests.", "With spin–orbit coupling a gap in r²SCAN is usually too narrow, so it needn't be nearer the real one than the gap without."], "caution": "The crystal's structure or ground state is in some doubt; see the notes after the results.", "structure": {"cell": {"a": 5.917, "b": 11.825, "c": 8.221}, "sites": [["Pb", "4g", 0.2027, 0.1302, 0], ["Pb", "4h", 0.1936, 0.1243, 0.5], ["Zr", "8i", 0.2397, 0.3762, 0.2504], ["O", "4e", 0, 0, 0.2964], ["O", "4f", 0, 0.5, 0.269], ["O", "4g", 0.1987, 0.9031, 0], ["O", "4h", 0.2233, 0.8444, 0.5], ["O", "8i", 0.0328, 0.2383, 0.2205]], "relaxed_in": "r²SCAN", "starting_structure": "a measured one from the Crystallography Open Database"}, "ground_state": {"method": "r²SCAN", "program": "dft", "energy_above_hull_meV_per_atom": 34, "magnetic_order": "none"}, "notes_on_the_results": {"notes": ["No barrier is given for O by vacancies, since the search in the learned potential failed to reach the saddle of a hop that may decide the barrier, and a second search, in PET-OMat, gave no sound path either. So DFT had no sound path to calculate. The search ran in the learned potential PET-MAD, in a supercell of 80 atoms that repeats every 10.1 Å, with the crystal's lattice held. The vacancy and its saddles were then relaxed again in a cell of 320 atoms (16.7 Å), whose energies are given. The potential has no notion of charge. The vacancy is lowest at O1. It is 0.23 eV higher when split, with one O between two empty sites, O3 and O5, that lie 3.10 Å apart (that O has 2 Zr at 2.06 to 2.11 Å and 1 Pb at 2.53 Å); 0.23 eV higher at O5; and 0.61 eV higher at O2. A plain vacancy at O3 or O4 isn't stable. Energies are counted from the vacancy's lowest form. The vacancy's lowest hops are one from O5 to O5, in which 2 atoms move together, by 2.99 and 2.99 Å, with its saddle at 0.54 eV; one from O5 to O5, in which 2 atoms move together, by 2.82 and 2.82 Å, at 0.63 eV (0.98 in the smaller cell); one from O1 to the split form on O3/O5, in which 3 atoms move together, by 2.99, 2.82 and 0.77 Å, at 0.80 eV; one from O1 to O5, in which 2 atoms move together, by 2.99 and 2.82 Å, at 0.82 eV; one from O1 to O2, in which 2 atoms move together, by 3.11 and 2.82 Å, at 0.83 eV. Of 80 candidate hops, 17 were followed to a saddle. As the potential relaxes them, without DFT, the hops that it followed to a saddle cross the crystal along c at 0.63 eV, which fails a check and may be far off. That figure doesn't count as a value. Halfway along, and roughly relaxed by the potential in the smaller cell, 3 hops whose saddles weren't reached lie at 0.35 eV, 0.49 eV and 0.54 eV. The search broke down there, so that is no result. The search was then repeated with PET-OMat as the potential. As the potential relaxes them, without DFT, the hops that it followed to a saddle cross the crystal along a at 0.83 eV, which is at best an upper limit. That figure doesn't count as a value. Halfway along, and roughly relaxed by the potential in the smaller cell, one hop whose saddle wasn't reached lies at 0.87 eV. The search broke down there, so that is no result. Every barrier, place, length and energy here, but the perfect crystal's, comes from structures that the learned potential relaxed and DFT didn't. Fixed settings of the search for hops, unless a run says otherwise: BFGS relaxes the defect's forms to 0.015 eV/Å or for 150 steps, whichever comes first. A band starts with 5 to 9 images between its ends, and has springs of 1 eV/Å² and the improved tangent. FIRE moves it to 0.3 eV/Å or for 25 steps, and then, with its top image climbing and looser limits for the others, to 0.04 eV/Å or for 80 steps. A band that passes a resting place is split there. A top image that hasn't settled is then moved on its own, by BFGS. A hop is given up if its ends relax to other places, if over 0.12 eV/Å is left on its top image, or if an atom jumps over 2.2 Å between images. In a larger cell BFGS relaxes each form and saddle to 0.01 eV/Å or for 110 steps, with a saddle kept from moving along its band. Any band still running 120 minutes into the search is stopped, and so is any relaxation at 180 minutes. Within one search, any second potential only recalculates the energies, with no atom moved, and its figures aren't given here.", "In hindsight, the atoms don't move in step in the hops whose moves are 2.99 and 2.99 Å; and 2.82 and 2.82 Å; and 2.99, 2.82 and 0.77 Å; and 2.99 and 2.82 Å; and 3.11 and 2.82 Å, though they're said to move together. At the top of each path, at least one of them has under a third of the fastest one's pace, for the length of its move.", "The remaining notes are on the crystal's structure and ground state.", "The ground state's band edges weren't searched for again with spin–orbit coupling, so its gap with that may be too wide."]}, "run_times": {"this_calculation": ["The learned potential PET-MAD, relaxations and nudged elastic bands for a vacancy's hops (79 atoms, at least 17 paths, minima and saddles relaxed again with 319 atoms): 2.1 h on 16 vCPUs (Intel Xeon).", "The learned potential PET-OMat, relaxations and nudged elastic bands for a vacancy's hops (79 atoms, at least 5 paths, minima and saddles relaxed again with 319 atoms): 7.1 min on 16 vCPUs (AMD EPYC).", "Together these used 36 vCPU-hours."]}}